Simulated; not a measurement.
{"formula": "Rb4Sb2S5", "space_group": "Cm", "property": "electric field gradients and quadrupole couplings", "method": {"name": "r²SCAN+rVV10", "program": "dft", "known_error": "In our tests on 74 crystals, 83 quadrupole couplings of various elements lay typically 10% from the measured ones, and within 25% four times in five, though small ones can be far off."}, "notes": ["The gradients are for atoms at rest. Vzz is the tensor's principal value of largest size. A coupling is the size of eQVzz/h, for the isotope's tabulated quadrupole moment Q (Stone, IAEA, INDC(NDS)-0833, 2021). A site's number counts its element's sites in the structure's order.", "Spin–orbit coupling is left out, which can move the gradients at and beside Sb. In our tests it moved some heavy elements' by next to nothing, and Bi's in Bi₂Se₃ by over half.", "The remaining notes are on the crystal's structure and ground state.", "The gap in r²SCAN+rVV10 is typically 20 to 30% too narrow, by our tests."], "values": {"sites": {"Rb1": {"Vzz_1e21_V_per_m2": 6.08, "asymmetry": 0.49, "isotope": "87Rb", "quadrupole_coupling_size_MHz": 19.6, "highest_NQR_line_MHz": 10.2}, "Rb2": {"Vzz_1e21_V_per_m2": 2.76, "asymmetry": 0.25, "isotope": "87Rb", "quadrupole_coupling_size_MHz": 8.91, "highest_NQR_line_MHz": 4.5}, "Rb3": {"Vzz_1e21_V_per_m2": 4.98, "asymmetry": 0.45, "isotope": "87Rb", "quadrupole_coupling_size_MHz": 16.1, "highest_NQR_line_MHz": 8.31}, "Rb4": {"Vzz_1e21_V_per_m2": 1.31, "asymmetry": 0.37, "isotope": "87Rb", "quadrupole_coupling_size_MHz": 4.23, "highest_NQR_line_MHz": 2.16}, "Sb1": {"Vzz_1e21_V_per_m2": -29.8, "asymmetry": 0.49, "Vzz_axis": "at 55° to its shortest bond (to S)", "isotope": "121Sb", "quadrupole_coupling_size_MHz": 392, "highest_NQR_line_MHz": 113}, "Sb2": {"Vzz_1e21_V_per_m2": -29.3, "asymmetry": 0.54, "Vzz_axis": "at 57° to its shortest bond (to S)", "isotope": "121Sb", "quadrupole_coupling_size_MHz": 385, "highest_NQR_line_MHz": 110}, "S1": {"Vzz_1e21_V_per_m2": -13.6, "asymmetry": 0.69, "isotope": "33S", "quadrupole_coupling_size_MHz": 22.9, "highest_NQR_line_MHz": 12.3}, "S2": {"Vzz_1e21_V_per_m2": 15.0, "asymmetry": 0.15, "isotope": "33S", "quadrupole_coupling_size_MHz": 25.1, "highest_NQR_line_MHz": 12.6}, "S3": {"Vzz_1e21_V_per_m2": 14.8, "asymmetry": 0.18, "isotope": "33S", "quadrupole_coupling_size_MHz": 24.9, "highest_NQR_line_MHz": 12.5}}}, "structure": {"cell": {"a": 10.532, "b": 7.873, "c": 9.321, "beta": 106.07}, "sites": [["Rb", "2a", 0, 0, 0], ["Rb", "2a", 0.0899, 0, 0.5695], ["Rb", "2a", 0.3407, 0, 0.3554], ["Rb", "2a", 0.6614, 0, 0.6332], ["Sb", "2a", 0.4264, 0, 0.8785], ["Sb", "2a", 0.7122, 0, 0.2592], ["S", "2a", 0.6732, 0, 0.9842], ["S", "4b", 0.0782, 0.2651, 0.2904], ["S", "4b", 0.4069, 0.2281, 0.7034]], "relaxed_in": "r²SCAN+rVV10", "starting_structure": "a calculated one from the Alexandria database"}, "ground_state": {"method": "r²SCAN+rVV10", "program": "dft", "energy_above_hull_meV_per_atom": 31, "magnetic_order": "none"}, "notes_on_the_results": {"notes": ["By Löwdin's projections, Sb1's p orbital along the axis of Vzz holds 1.11 electrons, and the two across it 0.76 each on average; Sb2's p orbital along the axis of Vzz holds 1.12 electrons, and the two across it 0.77 each on average. These counts move charge from anions to cations, so they compare only between sites with like neighbours, and to about 0.03 electron. In our tests such counts followed large changes of a gradient, but not always those of about 10%."]}, "run_times": {"this_property": ["r²SCAN+rVV10 single point with electric field gradients (11 atoms, 128 k-points): 17 s on 16 vCPUs (Intel Xeon).", "r²SCAN+rVV10 single point (11 atoms, 128 k-points): 35 s on 16 vCPUs (Intel Xeon).", "Together these used 14 vCPU-minutes."]}}